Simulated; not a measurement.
{"formula": "AuGaI3Br", "space_group": "P1", "property": "spin–orbit splittings at the band edges", "method": {"name": "r²SCAN with spin–orbit coupling", "program": "dft", "known_error": "In our tests on 11 semiconductors with no atom heavier than tellurium, r²SCAN's split-off energies were typically 5% under the measured ones (in Carrier and Wei, arXiv:cond-mat/0403409), while its gaps are usually too narrow, and its spin splittings have had only one test against measurement (Sakano et al., arXiv:1205.3005)."}, "notes": ["The bands, and so the gap, were made self-consistent with spin–orbit coupling, with no atom moved.", "Coordinates of k are in the reciprocal axes of the conventional cell.", "The remaining notes are on the crystal's structure and ground state.", "In our tests on compounds of Rh, Ir, Pd, Pt or Au with oxygen or a halogen, the gap in r²SCAN+rVV10 was typically 30 to 50% narrower than HSE06's, which may itself be too wide."], "caution": "The crystal's structure or ground state is in some doubt; see the notes after the results.", "structure": {"cell": {"a": 5.962, "b": 6.471, "c": 7.132, "alpha": 114.3, "beta": 112.38, "gamma": 93.96}, "sites": [["Au", "1a", 0, 0, 0], ["Ga", "1a", 0.8399, 0.3376, 0.6589], ["I", "1a", 0.2497, 0.6884, 0.9258], ["I", "1a", 0.7151, 0.2768, 0.9521], ["I", "1a", 0.9552, 0.9816, 0.435], ["Br", "1a", 0.5184, 0.4459, 0.4433]], "relaxed_in": "r²SCAN+rVV10", "starting_structure": "a calculated one from the Open Quantum Materials Database"}, "values": {"r²SCAN_gap_without_the_coupling_eV": 2.31, "r²SCAN_gap_with_the_coupling_eV": 2.21, "valence_top_at": "near k = (−0.35, 0.29, 0.5)", "conduction_bottom_at": "near k = (0, 0.02, −0.5)", "valence_spin_splitting_meV": 25, "conduction_spin_splitting_meV": 9, "conduction_spin_splitting_coefficient_α_eV_Å": 0.2}, "ground_state": {"method": "r²SCAN+rVV10", "program": "dft", "energy_above_hull_meV_per_atom": 36, "magnetic_order": "none"}, "notes_on_the_results": {"notes": ["Without the coupling, neither edge is a threefold level that lies clear of the other bands, so no split-off energy is given.", "Spins at the valence edge: the band's two branches lie 25 meV apart, with their spins roughly along [1 −3 −3]. The edge is a valley away from the k-points at which time reversal makes them meet, so it has no linear coefficient. Of such points the band comes nearest to the edge at the zone-boundary point k = (0, 0.5, −0.5), 39 meV lower, near which its branches part by 2αk, with α of 0.26 eV Å roughly along [0 2 3], 0.14 roughly along [2 −1 1], and next to nothing at right angles to both.", "Spins at the conduction edge: the band's two branches lie 9.3 meV apart. The edge lies 0.023 Å⁻¹ from the zone-boundary point k = (0, 0, 0.5), where time reversal makes them meet, and 1.7 meV lower than the band there. Near that point they part by 2αk, with a linear coefficient α of 0.20 eV Å roughly along [0 3 1], 0.15 roughly along [1 0 2], and next to nothing at right angles to both. The spins mix Rashba's pattern with Dresselhaus's. Their component along any one axis makes up at most 64% of their squared length, with each direction of k weighted by its splitting squared. Rashba's pattern makes up 25% of the spins' squared length, with the same weights.", "The remaining notes are on the crystal's structure and ground state.", "The crystal's relaxation moved far from the starting structure."]}, "run_times": {"this_property": ["r²SCAN single point, 2 runs (6 atoms): 20 s (45 k-points) and 51 s (180 k-points) on 4 vCPUs (Intel Xeon).", "r²SCAN single point with band energies (6 atoms, 45 k-points, bands at 198 k-points): 13 s on 16 vCPUs (Intel Xeon).", "r²SCAN single point with band energies (6 atoms, 45 k-points, bands at 22 k-points): 25 s on 4 vCPUs (Intel Xeon).", "r²SCAN+SOC single point with band energies (6 atoms, 45 k-points, with a search for the band edges over many further k-points): 46 s on 16 vCPUs (Intel Xeon).", "Together these used 22 vCPU-minutes."]}}